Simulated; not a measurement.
{"series": "Planar faults in diamond-cubic Ge", "what_changes": "the fault or slip", "about": "These values are gathered from the members' own records, and the series may have further members that aren't given here. A pair of members is compared in the methods that have both. The methods disagree on it if two put it in opposite orders, each by more than any stated margin, and it's otherwise too close to tell if one is within that margin. Signs are counted likewise. A percentage is null where the mean size is within the margin. Agreement between methods doesn't show that they're right.", "quantities": [{"quantity": "the fault's energy, in mJ/m²", "methods_and_checks": ["r²SCAN relaxed a member in the DFT code, with plane waves and PAW, and any other functional is a single point on that structure, scaled to its own volume but for HSE06 and TASK. Against measured intrinsic, I2 and single Shockley faults in 20 semiconductors, the median error was 10% (6 mJ/m²) in r²SCAN, 11% in HSE06, 18% in PBEsol and 29% in LDA. r²SCAN missed by a factor of 1.7 to 4.6 in ZnO, where it was low, and in GaN, InN, BeO, ZnS and ZnSe, where it was high. Other stackings' energies weren't checked."], "members": [{"member": "coherent twin boundary on (1 1 1)", "r2SCAN": 35.4, "HSE06": 31.5, "PBEsol": 31.3, "LDA": 31.7}, {"member": "extrinsic stacking fault on (1 1 1)", "r2SCAN": 72.7, "HSE06": 64.5, "PBEsol": 65.0, "LDA": 66.2}, {"member": "inclusion of four hexagonally stacked layers on (1 1 1)", "r2SCAN": 161.0, "HSE06": 144.0, "PBEsol": 146.0, "LDA": 151.0}, {"member": "intrinsic stacking fault on (1 1 1)", "r2SCAN": 77.8, "HSE06": 68.6, "PBEsol": 70.3, "LDA": 72.4}, {"member": "twin lamella three spacings thick on (1 1 1)", "r2SCAN": 71.2, "HSE06": 63.5, "PBEsol": 63.3, "LDA": 64.2}], "agreement": {"margin": 2.0, "all methods": {"on_each_member's_sign": {"agree": 5, "disagree": 0}, "on_each_pair's_order": {"agree": 9, "disagree": 0, "too_close_to_tell": 1}}, "HSE06 against r2SCAN": {"on_each_member's_sign": {"agree": 5, "disagree": 0}, "on_each_pair's_order": {"agree": 9, "disagree": 0, "too_close_to_tell": 1}, "mean_difference": -9.2, "mean_absolute_difference_as_percent_of_the_mean_size": 11.0, "mean_absolute_difference_in_changes_between_members_as_percent_of_their_mean_size": 10.7}, "PBEsol against r2SCAN": {"on_each_member's_sign": {"agree": 5, "disagree": 0}, "on_each_pair's_order": {"agree": 9, "disagree": 0, "too_close_to_tell": 1}, "mean_difference": -8.44, "mean_absolute_difference_as_percent_of_the_mean_size": 10.1, "mean_absolute_difference_in_changes_between_members_as_percent_of_their_mean_size": 8.6}, "LDA against r2SCAN": {"on_each_member's_sign": {"agree": 5, "disagree": 0}, "on_each_pair's_order": {"agree": 9, "disagree": 0, "too_close_to_tell": 1}, "mean_difference": -6.52, "mean_absolute_difference_as_percent_of_the_mean_size": 7.8, "mean_absolute_difference_in_changes_between_members_as_percent_of_their_mean_size": 5.5}}}, {"quantity": "the narrowing of the gap in the repeated cell, in eV", "methods_and_checks": ["Repeating the fault confines an edge that it doesn't bind, which lessens a narrowing or makes it negative. A lone fault has no such part. r²SCAN relaxed a member in the DFT code, with plane waves and PAW, and any other functional is a single point on that structure, scaled to its own volume but for HSE06 and TASK. Against 12 measured falls of an exciton's energy at stacking faults, HSE06's narrowing had a median error of 23% (0.03 eV). It was within 15% for six of seven faults in 4H-SiC and 78% too large for the (4,1) fault, and 31 to 52% too small in GaN, ZnO and GaAs. Other boundaries' levels weren't checked. Cells half as long again moved five narrowings by 0.02 eV (14%) on average, and more than doubled 3C-SiC's, which is polar."], "members": [{"member": "coherent twin boundary on (1 1 1)", "HSE06": 0.055, "r2SCAN": 0.009, "TASK": 0.04}, {"member": "extrinsic stacking fault on (1 1 1)", "HSE06": 0.104, "r2SCAN": 0.026, "TASK": 0.086}, {"member": "inclusion of four hexagonally stacked layers on (1 1 1)", "HSE06": 0.258, "r2SCAN": 0.166, "TASK": 0.229}, {"member": "intrinsic stacking fault on (1 1 1)", "HSE06": 0.139, "r2SCAN": 0.058, "TASK": 0.12}, {"member": "twin lamella three spacings thick on (1 1 1)", "HSE06": 0.087, "r2SCAN": 0.018, "TASK": 0.07}], "agreement": {"margin": 0.01, "all methods": {"on_each_member's_sign": {"agree": 4, "disagree": 0, "too_close_to_tell": 1}, "on_each_pair's_order": {"agree": 8, "disagree": 0, "too_close_to_tell": 2}}, "r2SCAN against HSE06": {"on_each_member's_sign": {"agree": 4, "disagree": 0, "too_close_to_tell": 1}, "on_each_pair's_order": {"agree": 8, "disagree": 0, "too_close_to_tell": 2}, "mean_difference": -0.0732, "mean_absolute_difference_as_percent_of_the_mean_size": 56.9, "mean_absolute_difference_in_changes_between_members_as_percent_of_their_mean_size": 22.7}, "TASK against HSE06": {"on_each_member's_sign": {"agree": 5, "disagree": 0}, "on_each_pair's_order": {"agree": 10, "disagree": 0}, "mean_difference": -0.0196, "mean_absolute_difference_as_percent_of_the_mean_size": 15.2, "mean_absolute_difference_in_changes_between_members_as_percent_of_their_mean_size": 6.6}}}]}